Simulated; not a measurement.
{"formula": "Sc2Te3", "space_group": "C2/m", "property": "infrared spectrum", "method": {"name": "r²SCAN+rVV10, from the harmonic vibrations at Γ and the Born charges, with the response to a field in r²SCAN", "program": "dft", "known_error": "In our tests of r²SCAN on 200 measured infrared and Raman lines of 41 crystals, half of the frequencies were within 1.6% and nine in ten within 7%, soft ones worst, but no intensity was compared with a measurement."}, "notes": ["By symmetry, the optical modes are 6Ag + 6Bg, seen in Raman spectra alone; and 6Au + 9Bu, seen in infrared spectra alone.", "Only a few kinds of bond are examined in naming a mode's motion, so it may also stretch others.", "The lines are at their harmonic, transverse frequencies. Stability away from Γ wasn't calculated. Intensities are areas, averaged over directions and for a mole of the formula as it's written. A relative one has the largest as 100, and is null where symmetry forbids the line. Brackets give the direction of the field that is absorbed. Only the main shares of the kinetic energy are given.", "The remaining notes are on the crystal's structure and ground state.", "With spin–orbit coupling a gap in r²SCAN+rVV10 is usually too narrow, so it needn't be nearer the real one than the gap without."], "caution": "Some of these results are doubtful; see the notes after them.", "structure": {"cell": {"a": 7.126, "b": 12.337, "c": 7.16, "beta": 109.52}, "sites": [["Sc", "2a", 0, 0, 0], ["Sc", "2d", 0, 0.5, 0.5], ["Sc", "4g", 0, 0.3355, 0], ["Te", "4i", 0.2483, 0, 0.7453], ["Te", "8j", 0.2491, 0.3336, 0.7496]], "relaxed_in": "r²SCAN+rVV10", "starting_structure": "a calculated one from the Alexandria database"}, "values": {"infrared_active_lines": 15, "strongest_line_cm-1": null}, "ground_state": {"method": "r²SCAN+rVV10", "program": "dft", "energy_above_hull_meV_per_atom": 0, "magnetic_order": "none"}, "notes_on_the_results": {"notes": ["In r²SCAN+rVV10 the gap is only 0.20 eV, under the 0.3 eV that we ask of an infrared spectrum. So the spectrum's numbers are only as calculated, and none but the number of lines counts as a value.", "The Born charges, as means over directions and each element's atoms, are 4.08 for Sc and −2.72 for Te. A line's dipole needn't follow from the mean Born charges, since their principal values run from 2.51 to 7.18 for Sc and from −4.20 to −1.52 for Te.", "Spin–orbit coupling closes the gap in r²SCAN+rVV10, so these values, which leave it out, may be far off.", "The remaining notes are on the crystal's structure and ground state.", "In r²SCAN+rVV10, a gap as narrow as this crystal's is often half the real one, or less.", "Spin–orbit coupling takes the ground state's density of states at the Fermi level from 0.00 to 0.02 per eV per atom."]}, "run_times": {"this_property": ["r²SCAN+rVV10 finite-difference Γ-point phonons with their ground state (10 atoms, 84 k-points): 1.9 min on 16 vCPUs (AMD EPYC).", "r²SCAN DFPT permittivity and Born charges with their ground state (10 atoms, 84 k-points, 7×7×7 k-mesh for the density and further k-points of its own for the field's response): 3.3 min on 16 vCPUs (AMD EPYC).", "Together these used 84 vCPU-minutes."]}}